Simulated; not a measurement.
{"formula": "CuTa2O6", "space_group": "P4_2/mnm", "property": "vacancy", "of": {"defect": "Ta vacancy", "charge": 0}, "method": {"name": "r²SCAN supercell, relaxed in a fixed cell", "program": "dft", "known_error": "In 25 pure metals the vacancy's energy was 0.3 eV from the measured one on average and up to 1.1 eV off, and five vacancies other than O's in compounds with a gap were 0.2 to 1.1 eV too low; no alloy or metallic compound was checked, and of magnetic compounds only two oxides, whose O vacancies were 0.3 and 0.9 eV too high."}, "notes": ["Only the neutral defect was calculated, though in a crystal with a gap a charged one may cost less.", "The values leave out spin–orbit coupling.", "The remaining notes are on the crystal's structure and ground state.", "A real form can lie above another if it is made at high pressure or temperature. DFT can also misrank two forms, as r²SCAN puts rutile above anatase, and hcp Co above bcc.", "r²SCAN can choose the wrong magnetic order, or give one to a crystal that really has none."], "caution": "The crystal's structure or ground state is in some doubt; see the notes after the results.", "structure": {"cell": {"a": 4.696, "c": 9.267}, "sites": [["Cu", "2a", 0, 0, 0], ["Ta", "4e", 0, 0, 0.3316], ["O", "4f", 0.3054, 0.3054, 0], ["O", "8j", 0.2952, 0.2952, 0.3212]], "relaxed_in": "r²SCAN", "starting_structure": "a calculated one from the Materials Project"}, "values": {"formation_energy_with_its_atom_put_in_its_element_eV": null, "element_as": null, "change_of_net_moment_muB": null}, "ground_state": {"method": "r²SCAN", "program": "dft", "energy_above_hull_meV_per_atom": 43, "magnetic_order": "antiferromagnetic"}, "notes_on_the_results": {"notes": ["Its energy isn't settled. The crystal itself has a lower form, into which the defect lets it relax. With the atom put back, the supercell of 108 atoms relaxes to 11 meV per atom under the crystal, or 1.16 eV in all. There O has moved furthest, by 0.21 Å, and to within 0.1 Å the space group is P-1. In a supercell of 108 atoms that repeats every 10.4 Å, the calculation gave 13.80 eV for the vacancy, against bcc Ta (space group Im-3m). That is after 0.03 eV was taken off, by an estimate, for electrons or holes that crowd the bands. The vacancy is set against the supercell relaxed without it, which lies 1.16 eV under the undistorted crystal. The cell's net moment changed by 2.12 μB. A lone vacancy's energy in this crystal may be very different, so nothing here counts as a value. A learned potential (PET-OMat) finds the crystal itself ready to distort, as DFT does, so DFT started from the undistorted crystal. There was no general search for other minima, and one may be lower. Six further starting structures for DFT had a new bond or two between the vacancy's anions. One of those gave the lowest form. Its lead over the other forms may include the crystal's own gain.", "The remaining notes are on the crystal's structure and ground state.", "Another structure of this formula, one from OQMD in space group Pmmm, lies 41 meV per atom below the crystal.", "Without a U, the gap in r²SCAN of a compound with moments on an open d shell can be several times too narrow."]}, "run_times": {"this_property": ["The learned potential PET-OMat, relaxations of a supercell with a vacancy (107 atoms, 1 defect position): 92 s on 16 vCPUs (AMD EPYC).", "r²SCAN relaxation in a fixed cell, 8 runs (12 k-points, spin-polarised): from 7.5 min (108 atoms, 10 steps) to 18 min (107 atoms, 27 steps) on 16 vCPUs (AMD EPYC), summing to 98 min.", "r²SCAN single point, 13 runs (spin-polarised): from 23 s (36 atoms, 36 k-points) to 10 min (107 atoms, 45 k-points) on 16 vCPUs (AMD EPYC), summing to 56 min.", "Together these used 41 vCPU-hours.", "Its runs, timed or not, include those on the perfect crystal, but not any shared ones behind its element's energy."]}}